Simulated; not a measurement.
{"formula": "NiPdO", "space_group": "P4/mmm", "property": "magnetic moments under pressure", "method": {"name": "r²SCAN, from cells of slightly less and more volume with the shape and atoms relaxed, at 0 K", "program": "dft", "known_error": "In our tests of r²SCAN on three strongly magnetic metals, the net moment's fall with pressure was within 12% of the measured one in two of them, but three times too small in YFe₂, and in 29 crystals whose d ln m/d ln V was 1 or more, another meta-GGA found no magnetic order in half, and typically differed by a factor of two in the rest."}, "notes": ["The remaining notes are on the crystal's structure and ground state.", "Without a U, r²SCAN can turn an insulating oxide or halide with moments into a metal.", "r²SCAN can give a metal moments that are too large, or that the real one lacks, and can choose the wrong order."], "caution": "The crystal's structure or ground state is in some doubt; see the notes after the results.", "structure": {"cell": {"a": 2.841, "c": 4.298}, "sites": [["Ni", "1a", 0, 0, 0], ["Pd", "1d", 0.5, 0.5, 0.5], ["O", "1c", 0.5, 0.5, 0]], "relaxed_in": "r²SCAN", "starting_structure": "a calculated one from the Alexandria database"}, "values": {"log_moment_slope_with_log_volume": 0.76, "hydrostatic_bulk_modulus_GPa": 166}, "ground_state": {"method": "r²SCAN", "program": "dft", "energy_above_hull_meV_per_atom": 341, "magnetic_order": "antiferromagnetic"}, "notes_on_the_results": {"notes": ["With 2% less and more volume (steps of 0.02 in ln V), and the shape and atoms relaxed, in the same magnetic order, the pressure changes by +3.49 and −3.14 GPa, which is a bulk modulus of 166 GPa. Each 1% of volume changes a by 0.30% and c by 0.40%.", "The integral of the spin density's size, which is 0.47 μB per atom, changes by −1.55% when squeezed and by +1.50% when stretched, so d ln m/d ln V is 0.76.", "The remaining notes are on the crystal's structure and ground state.", "The crystal's relaxation began in space group Cmcm with 12 atoms in the primitive cell, and ended within 0.03 Å of the higher symmetry of space group P4/mmm.", "Started from a learned potential's guess instead, DFT relaxes the crystal into another form, with space group Cmcm and 11.93 Å³ per atom, which is 23 meV per atom lower, and which the energy above the hull doesn't count.", "In its magnetic order, a distortion strains the crystal by up to 0.2%, which is averaged out in the structure that is given."]}, "run_times": {"this_property": ["r²SCAN relaxation in a fixed cell, 9 runs (24 atoms, 288 k-points, spin-polarised, 1 step): 40 s to 1.9 min each on 16 vCPUs, summing to 11 min."]}}